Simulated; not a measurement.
{"film": "amorphous Ga–Zn oxide (Ga:Zn = 2:1)", "defect": "an oxygen vacancy", "method": "Plane-wave PAW DFT in VASP 6.6.1, with the potentials In_d, Ga_d_GW, Zn, O and H, at 450 eV, in a periodic amorphous cell of about 72 metal atoms, made self-consistent at the one k-point (¼, ¼, ¼). Each run begins with a rough one in PBEsol, which in a charged cell gives a BRMIX warning, as it starts from neutral atoms. Every run is a single point at a structure that r²SCAN relaxed in our DFT code, in a cell that a learned potential had quenched. A defect's structure is a minimum from a search about one site. It needn't be the lowest there, nor its charge the stable one. The cell has one defect for about 100 O, and a uniform background cancels any charge. Its O are matched to the perfect film's by the least movement, which also names any vacant site, and a distance from the defect is from the nearest of that site and its H. The O K edge is the absorption of X-rays by one O's 1s electron, in the dipole approximation, as the mean of three polarisations. The cell is made self-consistent, without spin, with a whole 1s electron or half of one taken from that O and from the cell, in the meta-GGA r²SCAN or LAK. With that density held, the empty levels are found at four special k-points. A line's energy is its level, plus the cost in total energy of the whole hole in the same functional, plus one constant for each method, which puts crystalline ZnO's highest peak at 537.6 eV, the median of seven published spectra, which span 1.1 eV. Lines are Gaussians, 1 eV wide at half height, and there are no vibrations or excitations of a second electron. Everything is for 528 to 548 eV. The edge is where the cross-section first reaches 0.25 Mb, the mean energy is weighted by it, and a peak is a maximum that stands out by 3% of the highest. An initial-state shift is the depth of r²SCAN's 1s level with no hole, less the mean in the perfect cell. For that, the levels of the half of the atoms that lie furthest from the defect are aligned with the perfect cell's. The O is the hydroxyl's, or at a vacancy the one within 4 Å whose level the vacancy changes most, up or down. It's compared with the O at the same site of the perfect film. A film's spectrum would be the mean over all its O. In, Ga and Zn count as bonded to O within 2.65, 2.35 and 2.5 Å, and to H within 2.45, 2.2 and 2.25, and H to O within 1.3.", "film's_making": "The film is modelled by 8 cubic, periodic and stoichiometric cells of 168 atoms, with no surface and no hydrogen of their own. A learned potential cooled each from a melt, at 10 K/ps from 1,900 to 700 K, at no pressure. r²SCAN relaxed the cells to zero pressure, though a cube keeps a shear stress of about 1 GPa, and aged them: it put a vacancy (neutral, and +2) or a proton at each O, or a hydride beside each metal atom, relaxed, undid that and relaxed again, and kept any form that was over 0.04 eV lower with no O–O or metal–metal bond. A wider search can still find lower ones. A sputtered or ALD film isn't made so, and its structure may differ.", "known_errors": "At three sites in r²SCAN with a whole hole, a 3×3×3 mesh in place of the four k-points changed the cross-section by 1% on average, and moved the edge and peaks by at most 0.1 eV, though a faint peak can come or go. No larger cell was tried, and no second code has repeated a spectrum.", "lab_check": "Six measured peaks of crystalline β-Ga₂O₃, In₂O₃ and Mg(OH)₂ were compared with our nearest ones. On the scale that we had fixed beforehand, from the highest peaks of ZnO and MgO, r²SCAN's with a whole hole were 1.0 eV off on average, or 30% of the peaks' spacing, which misses our bar of 15%. That matched different peaks of MgO, so after seeing the spectra we set the scale here on ZnO alone. On it the miss is 0.5 eV (15%) with a whole hole in either functional, which is no fresh test. Half a hole does as well on the oxides, but gives no separate first peak in the hydroxide. The heights weren't checked, and we found no measured spectrum of a film like these or of a defect.", "series": "O K edges: oxygen vacancies in amorphous Ga–Zn oxide (Ga:Zn = 2:1)", "cell": {"name": "cell 5, site 152", "atoms_with_no_defect": "Ga48 Zn24 O96", "side_Å": 12.79, "film's_density_g/cm³": 5.08}, "charge": "0", "metals_about_the_vacant_site_in_the_perfect_film": "Ga2Zn", "atoms_within_4_Å_of_the_defect_or_described_below,_by_their_numbers_in_this_cell,_xyz_in_Å": "the vacant site: 0.00 0.00 0.00; Ga 12: 0.69 0.62 -1.19; Ga 10: 0.62 -0.38 1.39; Zn 48: -1.46 0.49 0.33; O 81: 2.51 0.55 -0.95; O 113: -0.69 -1.54 2.17; O 144: 0.56 2.44 -1.41; O 86: 0.12 -0.04 -2.88; O 164: -2.82 -1.04 0.14; O 124: 1.88 -1.68 1.65; O 128: 0.97 0.83 2.77; O 131: -2.30 1.91 -0.73; O 89: -1.89 1.43 2.03; Zn 58: -1.74 -0.64 -3.18; O 151: 2.24 2.81 1.05; Ga 0: -1.24 3.25 -1.49; Zn 49: 0.94 2.81 2.49; Zn 65: -2.59 -1.75 2.32; Ga 30: 0.55 -2.86 2.67", "O": "atom 144", "is": "the most changed O within 4 Å", "neighbours_(and_how_many_O_each_metal_has)": "Ga at 1.83 Å (3 O), Ga at 1.98 Å (5 O), Ga at 2.07 Å (5 O)", "from_the_defect_Å": 2.87, "in_the_perfect_film": "Ga at 1.82 Å (4 O), Ga at 1.97 Å (5 O), Ga at 2.11 Å (5 O), Ga at 2.24 Å (5 O)", "moved_from_there_Å": 0.15, "initial-state_shift_in_r²SCAN_eV": -0.51, "of_which_the_change_from_the_perfect_film_eV": -0.16, "absorption_in_the_perfect_film": {"cross-section_in_Mb_at_every_0.5_eV_from_528_eV": {"r²SCAN, whole hole": "0.00 0.00 0.00 0.00 0.00 0.00 0.01 0.04 0.11 0.28 0.53 0.77 0.84 0.78 0.82 0.88 0.79 0.60 0.55 0.61 0.77 0.98 1.10 1.06 1.00 0.88 0.71 0.60 0.49 0.43 0.43 0.42 0.37 0.33 0.31 0.29 0.27 0.29 0.32 0.32 0.29", "r²SCAN, half a hole": "0.00 0.00 0.00 0.00 0.00 0.01 0.03 0.07 0.16 0.29 0.48 0.65 0.69 0.74 0.86 0.90 0.79 0.64 0.58 0.67 0.80 0.95 1.11 1.25 1.34 1.24 1.06 0.84 0.68 0.63 0.59 0.53 0.47 0.42 0.38 0.36 0.36 0.38 0.38 0.35 0.33", "LAK, whole hole": "0.00 0.00 0.00 0.00 0.00 0.00 0.02 0.05 0.14 0.32 0.53 0.70 0.74 0.76 0.86 0.91 0.75 0.56 0.53 0.58 0.74 0.93 1.01 0.99 0.95 0.85 0.70 0.59 0.48 0.42 0.44 0.42 0.37 0.33 0.30 0.28 0.28 0.29 0.31 0.30 0.28"}, "peaks_in_eV_(and_Mb)": {"r²SCAN, whole hole": "533.9 (0.85), 535.5 (0.88), 539.1 (1.10), 547.2 (0.32)", "r²SCAN, half a hole": "535.3 (0.91), 540.0 (1.34)", "LAK, whole hole": "535.4 (0.91), 539.0 (1.01), 547.1 (0.31)"}, "edge_eV": {"r²SCAN, whole hole": 532.43, "r²SCAN, half a hole": 532.37, "LAK, whole hole": 532.33}, "mean_energy_eV": {"r²SCAN, whole hole": 538.94, "r²SCAN, half a hole": 539.38, "LAK, whole hole": 538.95}}, "absorption_with_the_defect": {"cross-section_in_Mb_at_every_0.5_eV_from_528_eV": {"r²SCAN, whole hole": "0.00 0.00 0.00 0.00 0.00 0.01 0.06 0.20 0.32 0.40 0.48 0.66 0.81 0.82 0.76 0.63 0.50 0.45 0.48 0.60 0.80 0.96 1.07 1.11 1.02 0.89 0.77 0.65 0.52 0.45 0.43 0.41 0.37 0.35 0.33 0.32 0.31 0.32 0.31 0.29 0.29", "r²SCAN, half a hole": "0.00 0.00 0.00 0.00 0.01 0.04 0.13 0.26 0.33 0.37 0.48 0.67 0.82 0.85 0.78 0.64 0.52 0.44 0.47 0.63 0.78 0.90 1.14 1.24 1.22 1.23 1.14 0.90 0.71 0.62 0.57 0.51 0.47 0.44 0.42 0.40 0.40 0.39 0.35 0.33 0.35", "LAK, whole hole": "0.00 0.00 0.00 0.00 0.00 0.01 0.08 0.21 0.32 0.40 0.50 0.66 0.74 0.76 0.72 0.60 0.49 0.44 0.47 0.59 0.79 0.92 1.00 1.02 0.95 0.86 0.76 0.66 0.52 0.45 0.43 0.40 0.37 0.34 0.33 0.32 0.31 0.31 0.30 0.28 0.28"}, "peaks_in_eV_(and_Mb)": {"r²SCAN, whole hole": "534.3 (0.82), 539.4 (1.11)", "r²SCAN, half a hole": "534.4 (0.85), 539.5 (1.24)", "LAK, whole hole": "534.5 (0.76), 539.3 (1.03)"}, "edge_eV": {"r²SCAN, whole hole": 531.68, "r²SCAN, half a hole": 531.47, "LAK, whole hole": 531.65}, "mean_energy_eV": {"r²SCAN, whole hole": 538.97, "r²SCAN, half a hole": 539.28, "LAK, whole hole": 538.98}}, "change_from_the_perfect_film_eV": {"edge": {"r²SCAN, whole hole": -0.75, "r²SCAN, half a hole": -0.89, "LAK, whole hole": -0.68}, "mean energy": {"r²SCAN, whole hole": 0.03, "r²SCAN, half a hole": -0.1, "LAK, whole hole": 0.03}}, "run_times": ["r²SCAN ground state, with core levels and field gradients, in VASP, 2 runs (167 to 168 atoms): 476 to 681 s each on 16 vCPUs (AMD EPYC).", "r²SCAN single point with a core hole, and its absorption at that density, in VASP, 2 runs (167 to 168 atoms): 1,492 to 1,569 s each on 16 vCPUs (AMD EPYC).", "r²SCAN single point with half a core hole, and its absorption at that density, in VASP, 2 runs (167 to 168 atoms): 1,459 to 1,644 s each on 16 vCPUs (AMD EPYC).", "LAK single point with a core hole, and its absorption at that density, in VASP, 2 runs (167 to 168 atoms): 1,442 to 2,401 s each on 16 vCPUs (AMD EPYC, Intel Xeon).", "LAK ground state, with core levels and field gradients, in VASP, 2 runs (167 to 168 atoms): 693 to 919 s each on 16 vCPUs (AMD EPYC)."]}